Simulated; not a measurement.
{"formula": "C6H20Br2N2O2", "space_group": "P-1", "property": "electric field gradients and quadrupole couplings", "method": {"name": "r²SCAN+rVV10", "program": "dft", "known_error": "In our tests on 74 crystals, 83 quadrupole couplings of various elements lay typically 10% from the measured ones, and within 25% four times in five, though small ones can be far off."}, "notes": ["The gradients are for atoms at rest. Vzz is the tensor's principal value of largest size. A coupling is the size of eQVzz/h, for the isotope's tabulated quadrupole moment Q (Stone, IAEA, INDC(NDS)-0833, 2021). A site's number counts its element's sites in the structure's order.", "Our tests had no ²H, and no ¹⁴N in a molecule. Where water or a CH₃, NH₃ or NH₄ group turns, a measured coupling is an average, and can be far smaller.", "The remaining notes are on the crystal's structure and ground state.", "In a crystal of molecules, the gap in r²SCAN+rVV10 was typically 35 to 45% narrower than by G₀W₀ in our tests."], "structure": {"cell": {"a": 6.272, "b": 6.739, "c": 7.058, "alpha": 71.04, "beta": 87.65, "gamma": 86.34}, "sites": [["C", "2i", 0.116, 0.4745, 0.3285], ["C", "2i", 0.1334, 0.2678, 0.8967], ["C", "2i", 0.2105, 0.3996, 0.5348], ["H", "2i", 0.0307, 0.3511, 0.2996], ["H", "2i", 0.0029, 0.2265, 1.0069], ["H", "2i", 0.0449, 0.7812, 0.3239], ["H", "2i", 0.2224, 0.3937, 0.9152], ["H", "2i", 0.2426, 0.5238, 0.2149], ["H", "2i", 0.2263, 0.9203, 0.5033], ["H", "2i", 0.2401, 0.1311, 0.9063], ["H", "2i", 0.2994, 0.5208, 0.564], ["H", "2i", 0.3161, 0.2602, 0.5508], ["H", "2i", 0.3104, 1.0245, 0.2885], ["O", "2i", 0.1815, 0.9648, 0.3632], ["N", "2i", 0.0396, 0.3423, 0.6938], ["Br", "2i", 0.3867, 0.7922, 0.8042]], "relaxed_in": "r²SCAN+rVV10", "starting_structure": "a measured one from the Crystallography Open Database"}, "values": {"sites": {"C1": {"Vzz_1e21_V_per_m2": 3.63, "asymmetry": 0.38}, "C2": {"Vzz_1e21_V_per_m2": 4.35, "asymmetry": 0.03}, "C3": {"Vzz_1e21_V_per_m2": 3.57, "asymmetry": 0.36}, "H1": {"Vzz_1e21_V_per_m2": 2.57, "asymmetry": 0.04, "isotope": "2H", "quadrupole_coupling_size_MHz": 0.177, "highest_NQR_line_MHz": 0.135}, "H2": {"Vzz_1e21_V_per_m2": 2.61, "asymmetry": 0.08, "isotope": "2H", "quadrupole_coupling_size_MHz": 0.181, "highest_NQR_line_MHz": 0.139}, "H3": {"Vzz_1e21_V_per_m2": 1.84, "asymmetry": 0.04, "isotope": "2H", "quadrupole_coupling_size_MHz": 0.127, "highest_NQR_line_MHz": 0.097}, "H4": {"Vzz_1e21_V_per_m2": 2.63, "asymmetry": 0.09, "isotope": "2H", "quadrupole_coupling_size_MHz": 0.182, "highest_NQR_line_MHz": 0.14}, "H5": {"Vzz_1e21_V_per_m2": 2.57, "asymmetry": 0.05, "isotope": "2H", "quadrupole_coupling_size_MHz": 0.177, "highest_NQR_line_MHz": 0.135}, "H6": {"Vzz_1e21_V_per_m2": 3.47, "asymmetry": 0.12, "isotope": "2H", "quadrupole_coupling_size_MHz": 0.24, "highest_NQR_line_MHz": 0.187}, "H7": {"Vzz_1e21_V_per_m2": 2.62, "asymmetry": 0.09, "isotope": "2H", "quadrupole_coupling_size_MHz": 0.181, "highest_NQR_line_MHz": 0.14}, "H8": {"Vzz_1e21_V_per_m2": 2.55, "asymmetry": 0.07, "isotope": "2H", "quadrupole_coupling_size_MHz": 0.176, "highest_NQR_line_MHz": 0.135}, "H9": {"Vzz_1e21_V_per_m2": 2.61, "asymmetry": 0.05, "isotope": "2H", "quadrupole_coupling_size_MHz": 0.18, "highest_NQR_line_MHz": 0.138}, "H10": {"Vzz_1e21_V_per_m2": 3.57, "asymmetry": 0.12, "isotope": "2H", "quadrupole_coupling_size_MHz": 0.247, "highest_NQR_line_MHz": 0.193}, "O": {"Vzz_1e21_V_per_m2": -13.5, "asymmetry": 0.76, "isotope": "17O", "quadrupole_coupling_size_MHz": 8.38, "highest_NQR_line_MHz": 2.31}, "N": {"Vzz_1e21_V_per_m2": -3.15, "asymmetry": 0.1, "isotope": "14N", "quadrupole_coupling_size_MHz": 1.56, "highest_NQR_line_MHz": 1.21}, "Br": {"Vzz_1e21_V_per_m2": -4.11, "asymmetry": 0.52, "Vzz_axis": "at 82° to the line to its nearest atom, an H", "isotope": "79Br", "quadrupole_coupling_size_MHz": 30.7, "highest_NQR_line_MHz": 16.0}}}, "ground_state": {"method": "r²SCAN+rVV10", "program": "dft", "energy_above_hull_meV_per_atom": 100, "magnetic_order": "none"}, "notes_on_the_results": {"notes": ["By Löwdin's projections, Br's p orbital along the axis of Vzz holds 1.93 electrons, and the two across it 1.88 each on average. These counts move charge from anions to cations, so they compare only between sites with like neighbours, and to about 0.03 electron. In our tests an imbalance of under 0.2 electron followed the gradient poorly.", "The remaining notes are on the crystal's structure and ground state.", "Its volume ends 7% smaller than in the measured structure from which it began. The calculation leaves out thermal and zero-point expansion."]}, "run_times": {"this_property": ["r²SCAN+rVV10 single point with electric field gradients (32 atoms, 144 k-points): 13 s on 16 vCPUs (AMD EPYC).", "r²SCAN+rVV10 single point (32 atoms, 144 k-points): 16 s on 16 vCPUs (AMD EPYC).", "Together these used 7.7 vCPU-minutes."]}}